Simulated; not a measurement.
{"formula": "BaNiCuSi", "space_group": "P-3m1", "property": "plasma frequency and Fermi velocity", "method": {"name": "r²SCAN", "program": "The DFT code and BoltzTraP2 26.3.1", "known_error": "In our tests on 28 metals, its plasma frequencies missed the measured ones by 13% in the median and were mostly too high, most of all in the magnets Fe and FeSn, at 1.7 and 2.6 times the measured."}, "notes": ["BoltzTraP2 interpolated the bands from 362 irreducible k-points. The sums over the Fermi surface are at 300 K, without spin–orbit coupling. The plasma frequency is Drude's, unscreened. All electrons are taken to have one mean free path λ, which isn't calculated. Correlations that make electrons heavier are left out."], "values": {"plasma_frequency_eV": 4.39, "rms_fermi_velocity_1e5_m_per_s": 6.21, "resistivity_times_mean_free_path_1e-16_ohm_m2": 17.3, "lowest_plasma_frequency_eV": 1.5, "highest_plasma_frequency_eV": 5.27, "resistivity_times_mean_free_path_along_best_axis_1e-16_ohm_m2": 12.3, "resistivity_times_mean_free_path_along_worst_axis_1e-16_ohm_m2": 92.3}, "structure": {"cell": {"a": 4.097, "c": 11.258}, "sites": [["Ba", "2d", "1/3", "2/3", 0.2424], ["Ni", "2d", "1/3", "2/3", 0.9692], ["Cu", "2d", "1/3", "2/3", 0.5283], ["Si", "1a", 0, 0, 0], ["Si", "1b", 0, 0, 0.5]], "relaxed_in": "r²SCAN", "starting_structure": "a calculated one from the Open Quantum Materials Database"}, "ground_state": {"method": "r²SCAN", "program": "dft", "energy_above_hull_meV_per_atom": 36, "magnetic_order": "none"}, "notes_on_the_results": {"notes": ["The plasma frequency is 5.27 eV in the ab plane and 1.50 along c, with a root mean square of 4.39. On their own k-mesh, these sums have 0.39 states per eV and atom at the Fermi level.", "The resistivity times λ is 12.3 × 10⁻¹⁶ Ω m² in the ab plane and 92.3 along c, with a harmonic mean of 17.3."]}, "run_times": {"this_property": ["r²SCAN single point with band energies (8 atoms, 400 k-points, bands at 58 k-points): 14 s on 4 vCPUs (AMD EPYC).", "r²SCAN single point with band energies, 4 runs (8 atoms, 400 k-points): from 7 s (bands at 362 k-points) to 24 s (bands at 320 k-points) on 16 vCPUs, summing to 54 s.", "BoltzTraP2, band interpolation and Boltzmann transport, 3 runs (8 atoms, 5 bands): from 7 s (58 irreducible k-points) to 10 s (162 irreducible k-points) on 4 vCPUs (Intel Xeon), summing to 24 s.", "Together these used 17 vCPU-minutes."]}}